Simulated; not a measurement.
{"formula": "CsCl", "space_group": "Pm-3m", "property": "an insulator's quasiparticle gap, as photoemission measures it", "method": {"name": "G₀W₀, starting from the crystal as relaxed in r²SCAN+rVV10", "program": "dft", "settings": {"start": "HSE06"}, "as_run": ["G₀W₀ from HSE06, by the DFT code, on the structure that r²SCAN+rVV10 relaxed in the DFT code, with the screening's full dependence on frequency and without spin–orbit coupling or phonons."], "by_quantity": ["band gap, least direct gap: G₀W₀ from HSE06"], "in_general": "One step of many-body perturbation theory corrects a starting functional's band edges for screened exchange and correlation. Excitons, phonons and spin–orbit coupling, which usually lower absorption edges, are left out. Started from r²SCAN it averaged 0.1 eV above 24 simple solids' measured gaps, and started from HSE06 0.3, scattering by 0.2. From r²SCAN, shallow filled d levels left gaps too narrow, by 1.4 eV in CuCl and 0.5 in ZnO, probably partly because our basis is incomplete. The DFT code calculates the quasiparticle levels. Our own scripts extrapolate them in plane waves and k-points, interpolate the corrections onto the crystal's denser bands, and for heavy atoms may estimate spin–orbit coupling from its effect in r²SCAN."}, "notes": ["G₀W₀ from HSE06, by the DFT code, on the structure that r²SCAN+rVV10 relaxed in the DFT code, with the screening's full dependence on frequency and without spin–orbit coupling or phonons."], "structure": {"cell": {"a": 4.085}, "sites": [["Cs", "1a", 0, 0, 0], ["Cl", "1b", 0.5, 0.5, 0.5]], "relaxed_in": "r²SCAN+rVV10", "starting_structure": "a measured one from the Crystallography Open Database"}, "values": {"band_gap_by_G₀W₀_from_HSE06_in_eV": 8.58, "least_direct_gap_by_G₀W₀_from_HSE06_in_eV": 8.58, "excess_of_the_least_direct_gap_over_the_band_gap_by_G₀W₀_from_HSE06_in_eV": 0}, "notes_on_the_results": {"notes": ["Band gap by G₀W₀: 8.58 eV, direct, at Γ.", "In HSE06, G₀W₀'s two edge states lie 6.73 eV apart. That is 0.07 eV more than HSE06's gap, so they aren't both HSE06's own band edges. With bare exact exchange in place of HSE06's exchange and correlation they would lie 13.9 eV apart, so screening takes back 5.3 eV. The quasiparticles' weights Z are 0.82 at the top and 0.87 at the bottom.", "Convergence: 128 k-points, with the screening and the empty bands cut off at 100 eV, give an unconverged 8.25 eV. Extrapolating the mesh, from 32 and 128 points, changes that by +0.01 eV. Extrapolating the basis, by runs with harder PAW files and cutoffs of up to 600 eV on a coarser mesh, from r²SCAN, changes it by +0.33 eV. The numerical error is about ±0.06 eV, mostly from the basis.", "Spin–orbit coupling narrows r²SCAN's gap by 0.07 eV."], "on_the_method": {"caveats": ["The numerical error is about ±0.06 eV, mostly from the basis."], "uncertainty_of_the_calculation": {"band gap": "0.06 eV"}}}, "run_times": {"this_calculation": ["G₀W₀@HSE06 quasiparticle energies with their ground state, 2 runs (2 atoms, 163 bands, 100 eV screening cutoff): 17 s (32 k-points) and 3.4 min (128 k-points) on 4 vCPUs (Intel Xeon).", "G₀W₀@r²SCAN quasiparticle energies with their ground state, 3 runs (2 atoms, 2×2×2 k-mesh): from 7 s (163 bands, 100 eV screening cutoff) to 7.4 min (1,246 bands, 400 eV screening cutoff) on 4 vCPUs (Intel Xeon), summing to 9.0 min.", "G₀W₀@r²SCAN quasiparticle energies with their ground state (2 atoms, 2×2×2 k-mesh, 2,283 bands, 600 eV screening cutoff): 4.5 min on 16 vCPUs (Intel Xeon).", "r²SCAN+rVV10 single point with band energies (2 atoms, 128 k-points, bands at 10 k-points): 2 s on 4 vCPUs (Intel Xeon).", "r²SCAN single point, 2 runs (2 atoms): 3 s (128 k-points) and 4 s (9×9×9 k-mesh) on 4 vCPUs (Intel Xeon).", "r²SCAN single point with band energies, 2 runs (2 atoms, 128 k-points): 1 s (bands at 2 k-points) and 2 s (bands at 48 k-points) on 4 vCPUs (Intel Xeon).", "r²SCAN+SOC single point with band energies (2 atoms, 128 k-points, with a search for the band edges over many further k-points): 14 s on 4 vCPUs (Intel Xeon).", "Together these used 2.1 vCPU-hours."]}}